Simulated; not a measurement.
{"formula": "CuGa2AsTe2", "space_group": "I-4m2", "property": "point defect", "of": {"defect": "Si on Ga's site"}, "method": {"name": "DD-RSH-CAM supercell at one k-point, with the atoms held where r²SCAN+rVV10 left them after a search in PBEsol, and corrected for its size", "program": "VASP 6.6.1, with our DFT code for the band gap and the permittivities, and pydefect 0.10.1 for the correction", "known_error": "Seventeen donors' levels were 0.19 eV from measured ones on average, but the six deeper than 0.1 eV were 0.4 off and the worst 1.7."}, "notes": ["Those differ slightly, which adds to the error of any difference between the runs, and can by itself fail a check.", "Only the nearest neighbours are listed, so longer bonds may be left out.", "The remaining notes are on the crystal's structure and ground state.", "The ground state's two gaps alone don't show whether spin–orbit coupling has inverted the bands.", "r²SCAN+rVV10 puts Cu's and Ag's filled d levels too high, so such a compound's gap is typically 0.6 to 1.1 eV too narrow, and can close.", "With spin–orbit coupling a gap in r²SCAN+rVV10 is usually too narrow, unless the bands are inverted, so it needn't be nearer the real one than the gap without."], "caution": "Some of these results are doubtful; see the notes after them.", "structure": {"cell": {"a": 4.141, "c": 17.755}, "sites": [["Cu", "2a", 0, 0, 0], ["Ga", "4e", 0, 0, 0.3266], ["As", "2c", 0, 0.5, 0.25], ["Te", "4f", 0, 0.5, 0.582]], "relaxed_in": "r²SCAN+rVV10", "starting_structure": "a calculated one, made by putting other elements into a structure from the Materials Project or the Crystallography Open Database and relaxing it with the learned potential PET-OMat"}, "values": {"host_band_gap_eV": 1.17, "stable_charges": [1, 0], "transition_levels": [{"charges": "+1/0", "above_valence_band_eV": 1.14, "below_conduction_band_eV": 0.04}]}, "ground_state": {"method": "r²SCAN+rVV10", "program": "our DFT code", "energy_above_hull_meV_per_atom": 17, "magnetic_order": "none"}, "notes_on_the_results": {"notes": ["Charges from +1 to −3 were calculated, in a supercell of 54 atoms whose images lie 12.4 Å apart. There, at one mean-value k-point, away from Γ, VASP relaxed 17 defect structures with PBEsol, and then, with r²SCAN+rVV10, the best at each charge that the defect held. A relaxation stops, often at its first step in the second functional, once it is predicted to gain under 4 meV more in the first or 8 meV in the second, and that gain is counted. One that runs out of steps may have up to 50 meV left. The size correction (after Kumagai and Oba) uses a static permittivity of 12.3 to 12.5 by axis, from our DFT code's perturbation theory with r²SCAN. That functional gives this crystal a direct gap of only 0.42 eV, so the permittivity is a rough one, from a coarse k-mesh that avoids the points of high symmetry.", "VASP then ran DD-RSH-CAM on three of the defect's structures and on the perfect cell, with the atoms held. Those are the states that were stable in r²SCAN or might become so, and the hybrid hasn't tested any other charge. The valence-band top is the perfect cell's highest level, moved by r²SCAN's step from its k-point to the true top, and the gap of 1.2 eV is DD-RSH-CAM's by our DFT code. These values leave out spin–orbit coupling, which narrows the ground state's gap by 0.15 eV. DD-RSH-CAM's share of exact exchange falls from 100% at short range to 8% at long range, which is the inverse of the crystal's electronic permittivity, and is half way between at 0.4 Å. In our tests DD-RSH-CAM gives Cu₂O its measured gap, but makes those of CuCl, CuBr and CuI 0.5 to 0.8 eV too wide.", "As the Fermi level rises through the gap, the defect's charge goes from +1 to 0. (+1/0) lies 1.14 eV above the valence-band top and 0.04 eV below the conduction-band bottom. No negative state was found to be stable in the gap (though the crossing (0/−1) lies only 0.19 eV inside the conduction band).", "Counting from the valence-band top, the study from r²SCAN+rVV10's energies, in HSE06's gap of 0.9 eV, has (+1/0) at 0.92 eV. That puts (+1/0) 0.03 eV below HSE06's conduction-band bottom.", "At a charge of +1, it has 2 As at 2.42 Å and 2 Te at 2.58 Å, where Ga had 2 As at 2.48 Å and 2 Te at 2.63 Å. At a charge of 0, with one unpaired electron and 56% of the atoms' spin on one Si, one Te and one As, it has 2 As at 2.45 Å and 2 Te at 2.61 to 2.64 Å, where Ga had 2 As at 2.48 Å and 2 Te at 2.63 Å."]}, "run_times": {"this_property": ["Our DFT code, r²SCAN DFPT permittivity and Born charges with their ground state (6 atoms, 243 k-points, 3,087-point k-mesh for the density and further k-points of its own for the field's response): 34 s on 16 vCPUs (AMD EPYC).", "Our DFT code, RPA@r²SCAN dielectric matrix at one q-point with its ground state (6 atoms, 9 k-points, 635 empty bands, 150 eV screening cutoff): 14 s on 16 vCPUs (AMD EPYC).", "Our DFT code, DD-RSH-CAM single point (6 atoms, 147 k-points): 67 s on 16 vCPUs (AMD EPYC).", "Our DFT code, DD-RSH-CAM's screened stand-in single point with band energies (6 atoms, 147 k-points, bands at 4 k-points): 2.1 min on 16 vCPUs (AMD EPYC).", "Our DFT code, r²SCAN single point, 2 runs (6 atoms): 8 s (64 k-points) and 9 s (243 k-points) on 4 vCPUs (AMD EPYC).", "Our DFT code, r²SCAN single point with band energies, 3 runs (6 atoms): from 9 s (147 k-points, bands at 4 k-points) to 16 s (144 k-points, bands at 87 k-points) on 4 vCPUs (AMD EPYC), summing to 38 s.", "Our DFT code, HSE06 single point with band energies (6 atoms, 147 k-points, bands at 4 k-points): 87 s on 16 vCPUs (AMD EPYC).", "Our DFT code, HSE06 single point (6 atoms, 147 k-points): 37 s on 16 vCPUs (AMD EPYC).", "Our DFT code, r²SCAN DFPT permittivity and Born charges with their ground state (6 atoms, 64 k-points): 4.2 min on 4 vCPUs (AMD EPYC).", "Our DFT code, r²SCAN DFPT Γ-point phonons with their ground state (6 atoms, 64 k-points): 18 min on 4 vCPUs (AMD EPYC).", "pydefect, finite-size charge corrections, 26 runs: 1 to 3 s each on 4 vCPUs, summing to 54 s.", "Its runs, timed or not, include those on the perfect crystal, and the semilocal search for the defect's structures."]}}